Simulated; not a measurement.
{"formula": "Sc2PdAl3", "space_group": "P6_3/mmc", "property": "electric field gradients and quadrupole couplings", "method": {"name": "r²SCAN", "program": "our DFT code", "known_error": "In our tests on 74 crystals, none a known magnet or with a U, 83 quadrupole couplings lay typically 10% from the measured ones, but small ones can be far off, and in four salts with nearly degenerate d orbitals Fe's Mössbauer splittings were mostly 1.6 to 3 times too large."}, "notes": ["The gradients are for atoms at rest. Vzz is the tensor's principal value of largest size. A coupling is the size of eQVzz/h, for the isotope's tabulated quadrupole moment Q (Stone, IAEA, INDC(NDS)-0833, 2021).", "The gradient at Pd is what is left of large parts that cancel. In our repeats of gradients over 0.3 × 10²¹ V/m² that passed our other checks, our DFT code's and VASP's sizes differed by over a quarter at 3 of 36 sites of Pd and 12 of 55 of Pt.", "The gradients are those of the magnetic state, whose order, uneven filling of the orbitals or slight distortion can give a site a gradient or an asymmetry that the structure's symmetry forbids. Where it makes a site's atoms differ, the largest is given. An NQR line leaves out the hyperfine field of that order, which would split it."], "caution": "Some of these results are doubtful; see the notes after them.", "structure": {"cell": {"a": 5.349, "c": 8.447}, "sites": [["Sc", "4f", "1/3", "2/3", 0.0642], ["Pd", "2a", 0, 0, 0], ["Al", "6h", 0.8315, 0.663, 0.25]], "relaxed_in": "r²SCAN", "starting_structure": "a calculated one from the Open Quantum Materials Database"}, "values": {"sites": {"Sc": {"Vzz_1e21_V_per_m2": -0.41, "asymmetry": 0.0, "isotope": "45Sc", "quadrupole_coupling_size_MHz": 2.2, "highest_NQR_line_MHz": 0.472}, "Pd": {"Vzz_1e21_V_per_m2": 1.91, "asymmetry": 0.0, "isotope": "105Pd", "quadrupole_coupling_size_MHz": 30.5, "highest_NQR_line_MHz": 9.14}, "Al": {"Vzz_1e21_V_per_m2": -0.96, "asymmetry": 0.66, "Vzz_axis": "along c", "isotope": "27Al", "quadrupole_coupling_size_MHz": 3.42, "highest_NQR_line_MHz": 0.957}}}, "ground_state": {"method": "r²SCAN", "program": "our DFT code", "energy_above_hull_meV_per_atom": 0, "magnetic_order": "ferromagnetic", "kind_of_order_is_decided_in_this_method": false}, "notes_on_the_results": {"notes": ["By Löwdin's projections, Al's p orbital along the axis of Vzz holds 0.99 electrons, and the two across it 0.80 each on average. These counts move charge from anions to cations, so they compare only between sites with like neighbours, and to about 0.03 electron. In our tests an imbalance of under 0.2 electron followed the gradient poorly.", "At Sc and Pd, a coarser mesh of k-points may change the gradient by up to a quarter, or by 0.04 × 10²¹ V/m² where it is small.", "The remaining notes are on the crystal's structure and ground state.", "The magnetic order is undecided, since the lowest states are too close to rank with confidence. DFT often gives a metal weak moments that the real one lacks, so this one's may not be real."]}, "run_times": {"this_property": ["Our DFT code, r²SCAN single point with electric field gradients, 2 runs (12 atoms, spin-polarised): 27 s (486 k-points) and 49 s (1,152 k-points) on 16 vCPUs (Intel Xeon).", "Our DFT code, r²SCAN single point (12 atoms, 600 k-points, spin-polarised): 36 s on 16 vCPUs (Intel Xeon).", "Together these used 30 vCPU-minutes."]}}